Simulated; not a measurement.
{"formula": "RaEu2NiO5", "space_group": "Immm", "property": "orbital make-up of the electronic states", "method": {"name": "r²SCAN+U (U = 2.4 eV on Ni), with Löwdin's projections of the states", "program": "our DFT code", "known_error": "In our tests on eleven compounds of Cr to Ni, VASP's U, which acts on other orbitals than our DFT code's, gave the d states 1 to 9 points more of the valence edge, in one made the lowest empty state another band's, and moved the d states' centre up by up to 0.4 eV and the anion's p down by up to 0.6 in the five where those were compared, while another choice of orbitals often changes a share by 10 to 60% of itself."}, "notes": ["Our DFT code projects the states on free atoms' orbitals, made orthogonal by Löwdin's method, and our own script averages over energy, so counts and shares are approximate.", "A shell's centre is the mean energy of the middle 80% of its filled states, over all its element's atoms, and its marks are the means around their 10% and 90% points. Its count includes its share of the bonds, so a formally empty shell has one too.", "What a shell has below the lowest energy that is counted, as in the 2s bands of N, O and F, is left out, so its count can be short.", "Energies are from the valence-band top, and states are counted down to −12 eV. A shell may have gaps between its marks, so its centre is a mean and needn't be a level. Weight in a distant band can pull a mark far out, and the centre too.", "The U lowers the filled states of the shell that it acts on and raises the empty ones, so these figures depend on its size.", "The shares of the highest filled and the lowest empty state are means over any states that are degenerate with them. Those within 0.3 eV can differ, since a flatter band nearby can outweigh that state.", "The rest of the states lies in shells that aren't named, such as most elements' outer s, or in no orbital, as between the atoms. Most metals' empty p shells aren't projected on, so their neighbours' counts and shares take in part of that weight.", "The empty d shell of Ra is projected on for the shares, and not for the counts.", "The d shells of Ra and Eu are wide enough to take in part of the neighbours' states, so their weight in the filled states can be too high.", "These states are calculated without spin–orbit coupling, which would split Eu 4f.", "The remaining notes are on the crystal's structure and ground state.", "Nearly all the compounds of Ra from which the hull is built are copies of like elements' compounds, so a missing competing phase is likelier than usual.", "r²SCAN puts Eu's filled 4f levels too high, which narrows the gap of a compound of divalent Eu or closes it, and its volume can be 5% too small. It also binds trivalent Eu too weakly, by about 0.6 eV for each Eu atom beyond its usual error, in our test against measurement.", "Beside the open 4f shell of trivalent Ce, Eu or Yb, the gap in r²SCAN+U usually opens at the 4f levels, and was 4 to 8 times too narrow in our tests on five oxides.", "r²SCAN+U can choose the wrong magnetic order, or give one to a crystal that really has none."], "caution": "The crystal's structure or ground state is in some doubt; see the notes after the results.", "values": {"filled_shells": {"Eu 5d": {"electrons_per_atom": 1.3, "centre_eV": -2.97, "lower_mark_eV": -5.6, "upper_mark_eV": -1.5}, "Eu 4f": {"electrons_per_atom": 6.2, "centre_eV": -1.21, "lower_mark_eV": -2.1, "upper_mark_eV": -0.5}, "Ni 3d": {"electrons_per_atom": 8.2, "centre_eV": -3.06, "lower_mark_eV": -5.1, "upper_mark_eV": -0.9}, "O 2p": {"electrons_per_atom": 5.0, "centre_eV": -2.32, "lower_mark_eV": -4.3, "upper_mark_eV": -0.8}}, "shares_within_0.3_eV_of_the_valence_band_top_percent": {"O 2p": 49, "Eu 4f": 32, "Ni 3d": 14, "Eu 5d": 1, "Ra 6d": 1, "the rest": 3}, "shares_within_0.3_eV_of_the_conduction_band_bottom_percent": {"Eu 4f": 82, "O 2p": 14, "Eu 5d": 1, "Ni 3d": 1, "the rest": 1}, "shares_of_the_highest_filled_state_percent": {"O 2p": 60, "Ni 3d": 21, "Eu 4f": 13, "Eu 5d": 2, "Ra 6d": 1, "the rest": 4}, "shares_of_the_lowest_empty_state_percent": {"Eu 4f": 92, "O 2p": 5, "Eu 5d": 1, "the rest": 2}}, "structure": {"cell": {"a": 3.839, "b": 5.908, "c": 11.525}, "sites": [["Ra", "2a", 0, 0, 0], ["Eu", "4j", 0.5, 0, 0.2972], ["Ni", "2c", 0.5, 0.5, 0], ["O", "2d", 0.5, 0, 0.5], ["O", "8l", 0, 0.2373, 0.3532]], "relaxed_in": "r²SCAN+U (U = 2.4 eV on Ni)", "starting_structure": "a guess, made by putting other elements into another crystal's structure, with its cell estimated from like compounds, by learned potentials and a fit to DFT's volumes"}, "ground_state": {"method": "r²SCAN+U", "program": "our DFT code", "energy_above_hull_meV_per_atom": 0, "magnetic_order": "antiferromagnetic"}, "notes_on_the_results": {"notes": ["The remaining notes are on the crystal's structure and ground state.", "Its Eu has a moment of about 6 μB, which marks it as trivalent, or nearly so. The real trivalent ion has no moment in its ground state, since its orbital moment, which is left out here, cancels its spin. r²SCAN+U also puts its one empty majority-spin 4f level at or just above the Fermi level, which closes any real gap or makes it far too narrow.", "The electrons with a U may settle in several states, and this is the lowest that a search found in this cell."]}, "run_times": {"this_property": ["Our DFT code, r²SCAN+U single point with density of states, 2 runs (18 atoms, 144 k-points, 968-point k-mesh for the density of states, spin-polarised): 3.8 to 4.3 min each on 16 vCPUs (Intel Xeon).", "Of these, the runs added for the analysis of the shells (methods run: r²SCAN+U) used 69 vCPU-minutes.", "Of these, the runs added for the analysis of the band edges (methods run: r²SCAN+U) used 60 vCPU-minutes.", "A calculation may also rest on runs that weren't added for it."]}}